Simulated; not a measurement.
{"formula": "Li2Pt3Sb2", "space_group": "R3m", "property": "orbital make-up of the electronic states", "method": {"name": "r²SCAN, with Löwdin's projections of the states", "program": "our DFT code", "known_error": "In our tests on 61 crystals, our DFT code and VASP agreed within 0.05 eV on a centre and 1 point on a share nine times in ten, but another choice of orbitals often changes a share by 10 to 60% of itself, and typically moves a centre by 0.1 eV, or by 0.3 for an early metal's d and 0.7 for a metal's p."}, "notes": ["Our DFT code projects the states on free atoms' orbitals, made orthogonal by Löwdin's method, and our own script averages over energy, so counts and shares are approximate.", "A shell's centre is the mean energy of the middle 80% of its filled states, over all its element's atoms, and its marks are the means around their 10% and 90% points. Its count includes its share of the bonds, so a formally empty shell has one too.", "Energies are from the Fermi level, and states are counted down to −12 eV, or −17 for Sb 5s and Sb 5p. A shell may have gaps between its marks, so its centre is a mean and needn't be a level. Weight in a distant band can pull a mark far out, and the centre too.", "Densities of states are of both spins, and are converged to about 5%, except beside narrow peaks and in dips. Those at the Fermi level are averaged over about 0.1 eV, so beside a steep edge they take in its tail.", "The rest of the states lies in shells that aren't named, such as most elements' outer s, or in no orbital, as between the atoms. Most metals' empty p shells aren't projected on, so their neighbours' counts and shares take in part of that weight.", "These states are calculated without spin–orbit coupling, which would split Pt 5d and Sb 5p."], "structure": {"cell": {"a": 4.415, "c": 21.539}, "sites": [["Li", "3a", 0, 0, 0], ["Li", "3a", 0, 0, 0.4864], ["Pt", "3a", 0, 0, 0.123], ["Pt", "3a", 0, 0, 0.6179], ["Pt", "3a", 0, 0, 0.8684], ["Sb", "3a", 0, 0, 0.2493], ["Sb", "3a", 0, 0, 0.7417]], "relaxed_in": "r²SCAN", "starting_structure": "a calculated one from the Open Quantum Materials Database"}, "values": {"filled_shells": {"Pt 5d": {"electrons_per_atom": 9.2, "centre_eV": -3.66, "lower_mark_eV": -5.7, "upper_mark_eV": -1.9}, "Sb 5s": {"electrons_per_atom": 1.6, "centre_eV": -10.39, "lower_mark_eV": -11.8, "upper_mark_eV": -3.4}, "Sb 5p": {"electrons_per_atom": 3.5, "centre_eV": -4.44, "lower_mark_eV": -6.8, "upper_mark_eV": -1.0}}, "states_at_the_fermi_level_per_eV_per_atom": 0.43, "mean_states_per_eV_per_atom_in_ranges_from_the_fermi_level": {"−1.5 to 0 eV": 0.34, "−0.3 to 0 eV": 0.47, "0 to 0.3 eV": 0.38, "0 to 1.5 eV": 0.33}, "shares_at_the_fermi_level_percent": {"Pt 5d": 45, "Sb 5p": 33, "Sb 5s": 6, "the rest": 15}, "states_at_the_fermi_level_per_eV_per_atom_of_its_element": {"Pt 5d": 0.46, "Sb 5s": 0.096, "Sb 5p": 0.51}}, "ground_state": {"method": "r²SCAN", "program": "our DFT code", "energy_above_hull_meV_per_atom": 57, "magnetic_order": "none"}, "notes_on_the_results": {"notes": ["Within 1.5 eV of the Fermi level the density of states, per eV and atom and averaged over about 0.1 eV, is highest (0.55) at −0.10 eV. It stays above half of that from −0.28 to +1.13 eV. Within 1.5 eV of the Fermi level it is lowest (0.16) at the upper end of that range."]}, "run_times": {"this_property": ["Our DFT code, r²SCAN single point with density of states (7 atoms, 10×10×10 k-mesh, 18×18×18 k-mesh for the density of states): 82 s on 16 vCPUs (Intel Xeon)."]}}